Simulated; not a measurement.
{"formula": "Ca5(BO3)3F", "space_group": "Cm", "property": "point defect", "of": {"defect": "Be on B's site", "site": ["B", "4b", 0.4194, 0.304, 0.0495]}, "method": {"name": "DD-RSH-CAM supercell at one k-point, with the atoms held where r²SCAN left them after a search in PBEsol, and corrected for its size", "program": "VASP 6.6.1, with our DFT code for the band gap and the permittivities, and pydefect 0.10.1 for the correction", "known_error": "Four deep acceptors' levels were 0.4 to 1.2 eV deeper than measured."}, "notes": ["Only the nearest neighbours are listed, so longer bonds may be left out.", "In our tests on nine oxides of Zn, Cd or main-group metals, DD-RSH-CAM's gap was always wider than the measured one, by 0.7 eV on average. So this gap may be too wide, and levels may lie nearer one edge or both than is given.", "The remaining notes are on the crystal's structure and ground state.", "The gap in r²SCAN is typically 20 to 30% too narrow, by our tests."], "structure": {"cell": {"a": 8.122, "b": 16.041, "c": 3.534, "beta": 100.77}, "sites": [["Ca", "2a", 0, 0, 0], ["Ca", "4b", 0.112, 0.3824, 0.2933], ["Ca", "4b", 0.235, 0.1783, 0.6357], ["B", "2a", 0.3542, 0, 0.6758], ["B", "4b", 0.4194, 0.304, 0.0495], ["O", "2a", 0.1822, 0, 0.5869], ["O", "4b", 0.0569, 0.1453, 0.06], ["O", "4b", 0.2639, 0.3272, 0.8476], ["O", "4b", 0.4321, 0.2282, 0.2368], ["O", "4b", 0.4413, 0.0742, 0.7212], ["F", "2a", 0.7952, 0, 0.3928]], "relaxed_in": "r²SCAN", "starting_structure": "a measured one from the Crystallography Open Database"}, "values": {"host_band_gap_eV": 8.36, "stable_charges": [0, -1], "transition_levels": [{"charges": "0/-1", "above_valence_band_eV": 2.93, "below_conduction_band_eV": 5.42}]}, "ground_state": {"method": "r²SCAN", "program": "our DFT code", "energy_above_hull_meV_per_atom": 4, "magnetic_order": "none"}, "notes_on_the_results": {"notes": ["Charges from +1 to −1 were calculated, in a supercell of 72 atoms whose images lie 9.7 Å apart. There, at one mean-value k-point, away from Γ, VASP relaxed eight defect structures with PBEsol, and then, with r²SCAN, the best at each charge that the defect held. A relaxation stops, often at its first step in the second functional, once it is predicted to gain under 4 meV more in the first or 8 meV in the second, and that gain is counted. One that runs out of steps may have up to 50 meV left. The size correction (after Kumagai and Oba) uses a static permittivity of 7.2 to 14.9 by axis. Of two sites it is on the one that is lowest at a charge of −1, by 0.03 eV in PBEsol. Its other charges were started only there, and on another site its levels may differ.", "VASP then ran DD-RSH-CAM on three of the defect's structures and on the perfect cell, with the atoms held. Those are the states that were stable in r²SCAN or might become so, and the hybrid hasn't tested any other charge. The valence-band top is the perfect cell's highest level, moved by r²SCAN's step from its k-point to the true top, and the gap of 8.4 eV is DD-RSH-CAM's by our DFT code. DD-RSH-CAM's share of exact exchange falls from 100% at short range to 36% at long range, which is the inverse of the crystal's electronic permittivity, and is half way between at 0.3 Å.", "As the Fermi level rises through the gap, the defect's charge goes from 0 to −1. (0/−1) lies 2.93 eV above the valence-band top and 5.42 eV below the conduction-band bottom. No positive state was found to be stable in the gap.", "Counting from the valence-band top, the study from r²SCAN's energies, in HSE06's gap of 6.0 eV, has (0/−1) at 1.30 eV. That puts (0/−1) 4.74 eV below HSE06's conduction-band bottom.", "At a charge of −1, it has 3 O at 1.53 Å, where B had 3 O at 1.38 Å. At a charge of 0, with one unpaired electron and 93% of the atoms' spin on two O, it has 3 O at 1.47 to 1.54 Å, where B had 3 O at 1.38 Å."]}, "run_times": {"this_property": ["Our DFT code, r²SCAN DFPT permittivity and Born charges with their ground state (18 atoms, 48 k-points, further k-points of its own for the field's response): 16 s on 16 vCPUs (AMD EPYC).", "Our DFT code, RPA@r²SCAN dielectric matrix at one q-point with its ground state (18 atoms, 3 k-points, 943 empty bands, 150 eV screening cutoff): 42 s on 16 vCPUs (AMD EPYC).", "Our DFT code, DD-RSH-CAM single point (18 atoms, 24 k-points): 28 s on 16 vCPUs (AMD EPYC).", "Our DFT code, DD-RSH-CAM's screened stand-in single point with band energies (18 atoms, 24 k-points, bands at 1 k-point): 34 s on 16 vCPUs (AMD EPYC).", "Our DFT code, r²SCAN single point (18 atoms, 48 k-points): 20 s on 4 vCPUs (Intel Xeon).", "Our DFT code, HSE06 single point with band energies (18 atoms, 24 k-points, bands at 1 k-point): 33 s on 16 vCPUs (AMD EPYC).", "Our DFT code, r²SCAN single point with band energies (18 atoms, 81 k-points, bands at 4 k-points): 35 s on 4 vCPUs (Intel Xeon).", "Our DFT code, r²SCAN DFPT Γ-point phonons, permittivity and Born charges with their ground state (18 atoms, 48 k-points, further k-points of its own for the field's response): 5 s on one H100 GPU.", "pydefect, finite-size charge corrections, 10 runs: 2 s each on 4 vCPUs, summing to 20 s.", "Its runs, timed or not, include those on the perfect crystal, and the semilocal search for the defect's structures."]}}